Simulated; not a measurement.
{"formula": "TaCrCo", "space_group": "Amm2", "property": "a calculation that gave no result", "of": {"calculation": "magnetocrystalline anisotropy", "settings": {"functional": "r2SCAN", "self-consistent": false}}, "method": {"name": "magnetocrystalline anisotropy, for the crystal as relaxed in r²SCAN", "program": "dft"}, "notes": ["The remaining notes are on the crystal's structure and ground state.", "r²SCAN puts the magnetic metals Cr, Fe and Co too low in energy beside many of their compounds, so one that has been made can seem unstable, most of all where that element is among its competing phases.", "r²SCAN can give a metal moments that are too large, or that the real one lacks, and can choose the wrong order."], "caution": "The crystal's structure or ground state is in some doubt; see the notes after the results.", "structure": {"cell": {"a": 7.962, "b": 4.804, "c": 8.283}, "sites": [["Ta", "4c", 0.1897, 0, 0], ["Ta", "4c", 0.3161, 0, 0.3332], ["Cr", "2a", 0, 0, 0.4951], ["Cr", "2b", 0.5, 0, 0.829], ["Cr", "4d", 0, 0.244, 0.2512], ["Co", "4c", 0.2505, 0, 0.6654], ["Co", "4e", 0.5, 0.2446, 0.0789]], "relaxed_in": "r²SCAN", "starting_structure": "a calculated one from the Materials Project"}, "ground_state": {"method": "r²SCAN", "program": "dft", "energy_above_hull_meV_per_atom": 111, "magnetic_order": "ferromagnetic", "kind_of_order_is_decided_in_this_method": false}, "notes_on_the_results": {"notes": ["The anisotropy is not settled, since the spins' response to spin–orbit coupling comes out unstable. An unstable response may be the method's fault, or the calculated collinear order may be no minimum.", "The remaining notes are on the crystal's structure and ground state.", "The magnetic order is undecided, since the lowest states are too close to rank with confidence."]}, "run_times": {"this_calculation": ["r²SCAN single point with force-theorem magnetic anisotropy, stopped by an error, 3 runs (12 atoms, 256 k-points, spin-polarised): 76 s to 3.2 min each on 16 vCPUs (AMD EPYC), summing to 6.1 min."]}}